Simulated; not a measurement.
{"series": "the vacancy at site 6 in a stack of amorphous HfO₂ on monolayer MoS₂, and in stacks of the same bonding, by the sheet's metal", "what_changes": "the sheet's metal", "about": "These values are gathered from the members' own records, and the series may have further members that aren't given here. A pair of members is compared in the methods that have both. The methods disagree on it if two put it in opposite orders, each by more than any stated margin, and it's otherwise too close to tell if one is within that margin. Signs are counted likewise. A percentage is null where the mean size is within the margin. Agreement between methods doesn't show that they're right.", "quantities": [{"quantity": "the level +2/+1, in eV over the valence edge that each member names", "methods_and_checks": ["Plane-wave PAW DFT, with waves that fade out about a cutoff of 510 eV and end at 561, the one k-point (¼, ¼, ¼) and 0.01 eV of Gaussian smearing. The meta-GGA r²SCAN and the screened hybrid HSE06 each relaxed all the atoms, at a fixed lattice. In this stack r²SCAN has rVV10 and HSE06 has D3(BJ), and the others have no dispersion. In the model that corrects for periodic images, the sheet has its bulk crystal's permittivities over one layer's spacing, and a further 0.6 Å of vacuum, with smoothed edges, parts it from the insulator on each side. That width was fitted to the far atoms' potentials in 58 charged states of such stacks with glasses, and in five with h-BN. Each cell is a periodic stack of 200 to 350 atoms or so, and a charge's images are corrected for in a model of layered dielectrics. Each charge has the lowest form that a search found near that site with the charge kept at the defect. Where a level lies outside the stack's gap, one of its charges is only metastable, and may lie several eV over a form that gives its carrier to the bands. A layer's band edges are calculated apart, in the same functional on a k-mesh, and lined up by the potential at its inner atoms. They are the bulk material's, and lack a thin layer's confinement, though a monolayer's are those of the lone sheet. A crystal's have r²SCAN's shift from spin–orbit coupling, which nothing else has, and a glass's lie in the tails of its bands. Against 10 measured levels of dangling bonds at Si and SiC under SiO₂, HSE06 was 0.58 eV off on average (28% of the gap). That failed our check, as it did no better between like cases than predicting no change. On Si its +1/0 levels were on average 0.31 eV too low (28%), and its 0/−1 levels 0.13 eV too high (12%). On SiC those of a C adatom over a second-layer C, which may not be the measured centre, were 2.01 eV too high (62%). Against 46 measured levels of main-group defects in bulk crystals, placed in the middle of such stacks' channels, HSE06 gave a value for 43, and was 0.13 eV off on average (7% of the gap). That missed our marks, but beat predicting no change between like cases. Against 24 measured levels of transition metals placed likewise, HSE06 was 0.18 eV off on average (13% of the gap). That passed our check. Against 9 measured levels in insulators, which are less surely assigned, HSE06 gave a value for 7, and was 0.54 eV off on average (8% of the insulator's calculated gap), mostly too low. That missed our marks, but beat predicting no change between like cases. Against 36 measured valence offsets at insulators, HSE06 was 0.73 eV off on average (36% of their size), mostly too low. That missed our marks, but beat predicting no change between like cases. HSE06's isotropic hyperfine couplings were a median of 22% from 9 measured ones. That missed our marks, but beat predicting no change between like cases."], "members": [{"member": "Mo: a vacancy of Mo, 3.0 Å into the monolayer MoS₂ from interface 1, monolayer MoS₂ under amorphous HfO₂ (at Mo6, which was bonded to six S), from the valence edge of monolayer MoS₂", "note": "In r²SCAN charge +1 lies 0.38 eV lower, by its relaxation alone, once the defect has moved to a site nearby, which isn't counted here. In r²SCAN charge 0 lies 0.49 eV lower, by its relaxation alone, once the defect has moved to a site nearby, which isn't counted here. In HSE06 these atoms have left their sites in the clean stack, by up to 3.4 Å: in charge +4, +3, +2 and +1, S2, O95 and O160. The energies and levels of such a charge include that rearrangement. In HSE06's charge +4, +3, +2 and +1 the stack has rebonded well beyond the defect, and an atom over 5 Å away has moved by over 1 Å. Its energy and levels include that rearrangement. A cell of twice the area moves HSE06's energy of charge −2 by -0.15 eV and −3 by -0.27 eV, so the values aren't converged to better than that.", "HSE06": 0.91, "HISS": 0.83, "TASK": 0.84, "r²SCAN": 0.71}, {"member": "W: a vacancy of W, 3.1 Å into the monolayer WS₂ from interface 1, monolayer WS₂ under amorphous HfO₂ (at W6, which was bonded to six S), from the valence edge of monolayer WS₂", "note": "In r²SCAN charge 0 lies 0.25 eV lower, by its relaxation alone, once the defect has moved to a site nearby, which isn't counted here. In HSE06's charge +2 and +1 the whole sheet has slid along the film, as only so small a cell allows. That is in its energy. A cell of twice the area moves HSE06's energy of charge −4 by -0.23 eV, so the values aren't converged to better than that. In HSE06's charge +2 and +1 the atoms that have moved or rebonded reach nearly or right across the cell, so that form may need its own periodic images. ", "HSE06": 0.43, "HISS": 0.37, "TASK": 0.51, "r²SCAN": 0.33}], "agreement": {"margin": 0.05, "HISS against HSE06": {"on_each_member's_sign": {"agree": 2, "disagree": 0}, "on_each_pair's_order": {"agree": 1, "disagree": 0}, "mean_difference": -0.07, "mean_absolute_difference_as_percent_of_the_mean_size": 10.4, "mean_absolute_difference_in_changes_between_members_as_percent_of_their_mean_size": 4.2}, "TASK against HSE06": {"on_each_member's_sign": {"agree": 2, "disagree": 0}, "on_each_pair's_order": {"agree": 1, "disagree": 0}, "mean_difference": 0.005, "mean_absolute_difference_as_percent_of_the_mean_size": 11.2, "mean_absolute_difference_in_changes_between_members_as_percent_of_their_mean_size": 31.3}, "r²SCAN against HSE06": {"on_each_member's_sign": {"agree": 2, "disagree": 0}, "on_each_pair's_order": {"agree": 1, "disagree": 0}, "mean_difference": -0.15, "mean_absolute_difference_as_percent_of_the_mean_size": 22.4, "mean_absolute_difference_in_changes_between_members_as_percent_of_their_mean_size": 20.8}}}, {"quantity": "the level +1/0, in eV over the valence edge that each member names", "methods_and_checks": ["Plane-wave PAW DFT, with waves that fade out about a cutoff of 510 eV and end at 561, the one k-point (¼, ¼, ¼) and 0.01 eV of Gaussian smearing. The meta-GGA r²SCAN and the screened hybrid HSE06 each relaxed all the atoms, at a fixed lattice. In this stack r²SCAN has rVV10 and HSE06 has D3(BJ), and the others have no dispersion. In the model that corrects for periodic images, the sheet has its bulk crystal's permittivities over one layer's spacing, and a further 0.6 Å of vacuum, with smoothed edges, parts it from the insulator on each side. That width was fitted to the far atoms' potentials in 58 charged states of such stacks with glasses, and in five with h-BN. Each cell is a periodic stack of 200 to 350 atoms or so, and a charge's images are corrected for in a model of layered dielectrics. Each charge has the lowest form that a search found near that site with the charge kept at the defect. Where a level lies outside the stack's gap, one of its charges is only metastable, and may lie several eV over a form that gives its carrier to the bands. A layer's band edges are calculated apart, in the same functional on a k-mesh, and lined up by the potential at its inner atoms. They are the bulk material's, and lack a thin layer's confinement, though a monolayer's are those of the lone sheet. A crystal's have r²SCAN's shift from spin–orbit coupling, which nothing else has, and a glass's lie in the tails of its bands. Against 10 measured levels of dangling bonds at Si and SiC under SiO₂, HSE06 was 0.58 eV off on average (28% of the gap). That failed our check, as it did no better between like cases than predicting no change. On Si its +1/0 levels were on average 0.31 eV too low (28%), and its 0/−1 levels 0.13 eV too high (12%). On SiC those of a C adatom over a second-layer C, which may not be the measured centre, were 2.01 eV too high (62%). Against 46 measured levels of main-group defects in bulk crystals, placed in the middle of such stacks' channels, HSE06 gave a value for 43, and was 0.13 eV off on average (7% of the gap). That missed our marks, but beat predicting no change between like cases. Against 24 measured levels of transition metals placed likewise, HSE06 was 0.18 eV off on average (13% of the gap). That passed our check. Against 9 measured levels in insulators, which are less surely assigned, HSE06 gave a value for 7, and was 0.54 eV off on average (8% of the insulator's calculated gap), mostly too low. That missed our marks, but beat predicting no change between like cases. Against 36 measured valence offsets at insulators, HSE06 was 0.73 eV off on average (36% of their size), mostly too low. That missed our marks, but beat predicting no change between like cases. HSE06's isotropic hyperfine couplings were a median of 22% from 9 measured ones. That missed our marks, but beat predicting no change between like cases."], "members": [{"member": "Mo: a vacancy of Mo, 3.0 Å into the monolayer MoS₂ from interface 1, monolayer MoS₂ under amorphous HfO₂ (at Mo6, which was bonded to six S), from the valence edge of monolayer MoS₂", "note": "In HSE06 these two charges are never the lowest together. In r²SCAN charge +1 lies 0.38 eV lower, by its relaxation alone, once the defect has moved to a site nearby, which isn't counted here. In r²SCAN charge 0 lies 0.49 eV lower, by its relaxation alone, once the defect has moved to a site nearby, which isn't counted here. In HSE06 these atoms have left their sites in the clean stack, by up to 3.4 Å: in charge +4, +3, +2 and +1, S2, O95 and O160. The energies and levels of such a charge include that rearrangement. In HSE06's charge +4, +3, +2 and +1 the stack has rebonded well beyond the defect, and an atom over 5 Å away has moved by over 1 Å. Its energy and levels include that rearrangement. A cell of twice the area moves HSE06's energy of charge −2 by -0.15 eV and −3 by -0.27 eV, so the values aren't converged to better than that.", "HSE06": 1.21, "HISS": 1.31, "TASK": 0.93, "r²SCAN": 0.91}, {"member": "W: a vacancy of W, 3.1 Å into the monolayer WS₂ from interface 1, monolayer WS₂ under amorphous HfO₂ (at W6, which was bonded to six S), from the valence edge of monolayer WS₂", "note": "In HSE06 these two charges are never the lowest together. In r²SCAN charge 0 lies 0.25 eV lower, by its relaxation alone, once the defect has moved to a site nearby, which isn't counted here. In HSE06's charge +2 and +1 the whole sheet has slid along the film, as only so small a cell allows. That is in its energy. A cell of twice the area moves HSE06's energy of charge −4 by -0.23 eV, so the values aren't converged to better than that. In HSE06's charge +2 and +1 the atoms that have moved or rebonded reach nearly or right across the cell, so that form may need its own periodic images. ", "HSE06": 0.91, "HISS": 1.08, "TASK": 0.49, "r²SCAN": 0.4}], "agreement": {"margin": 0.05, "HISS against HSE06": {"on_each_member's_sign": {"agree": 2, "disagree": 0}, "on_each_pair's_order": {"agree": 1, "disagree": 0}, "mean_difference": 0.135, "mean_absolute_difference_as_percent_of_the_mean_size": 12.7, "mean_absolute_difference_in_changes_between_members_as_percent_of_their_mean_size": 23.3}, "TASK against HSE06": {"on_each_member's_sign": {"agree": 2, "disagree": 0}, "on_each_pair's_order": {"agree": 1, "disagree": 0}, "mean_difference": -0.35, "mean_absolute_difference_as_percent_of_the_mean_size": 33.0, "mean_absolute_difference_in_changes_between_members_as_percent_of_their_mean_size": 46.7}, "r²SCAN against HSE06": {"on_each_member's_sign": {"agree": 2, "disagree": 0}, "on_each_pair's_order": {"agree": 1, "disagree": 0}, "mean_difference": -0.405, "mean_absolute_difference_as_percent_of_the_mean_size": 38.2, "mean_absolute_difference_in_changes_between_members_as_percent_of_their_mean_size": 70.0}}}, {"quantity": "the level +1/−1, in eV over the valence edge that each member names", "methods_and_checks": ["Plane-wave PAW DFT, with waves that fade out about a cutoff of 510 eV and end at 561, the one k-point (¼, ¼, ¼) and 0.01 eV of Gaussian smearing. The meta-GGA r²SCAN and the screened hybrid HSE06 each relaxed all the atoms, at a fixed lattice. In this stack r²SCAN has rVV10 and HSE06 has D3(BJ), and the others have no dispersion. In the model that corrects for periodic images, the sheet has its bulk crystal's permittivities over one layer's spacing, and a further 0.6 Å of vacuum, with smoothed edges, parts it from the insulator on each side. That width was fitted to the far atoms' potentials in 58 charged states of such stacks with glasses, and in five with h-BN. Each cell is a periodic stack of 200 to 350 atoms or so, and a charge's images are corrected for in a model of layered dielectrics. Each charge has the lowest form that a search found near that site with the charge kept at the defect. Where a level lies outside the stack's gap, one of its charges is only metastable, and may lie several eV over a form that gives its carrier to the bands. A layer's band edges are calculated apart, in the same functional on a k-mesh, and lined up by the potential at its inner atoms. They are the bulk material's, and lack a thin layer's confinement, though a monolayer's are those of the lone sheet. A crystal's have r²SCAN's shift from spin–orbit coupling, which nothing else has, and a glass's lie in the tails of its bands. Against 10 measured levels of dangling bonds at Si and SiC under SiO₂, HSE06 was 0.58 eV off on average (28% of the gap). That failed our check, as it did no better between like cases than predicting no change. On Si its +1/0 levels were on average 0.31 eV too low (28%), and its 0/−1 levels 0.13 eV too high (12%). On SiC those of a C adatom over a second-layer C, which may not be the measured centre, were 2.01 eV too high (62%). Against 46 measured levels of main-group defects in bulk crystals, placed in the middle of such stacks' channels, HSE06 gave a value for 43, and was 0.13 eV off on average (7% of the gap). That missed our marks, but beat predicting no change between like cases. Against 24 measured levels of transition metals placed likewise, HSE06 was 0.18 eV off on average (13% of the gap). That passed our check. Against 9 measured levels in insulators, which are less surely assigned, HSE06 gave a value for 7, and was 0.54 eV off on average (8% of the insulator's calculated gap), mostly too low. That missed our marks, but beat predicting no change between like cases. Against 36 measured valence offsets at insulators, HSE06 was 0.73 eV off on average (36% of their size), mostly too low. That missed our marks, but beat predicting no change between like cases. HSE06's isotropic hyperfine couplings were a median of 22% from 9 measured ones. That missed our marks, but beat predicting no change between like cases."], "members": [{"member": "Mo: a vacancy of Mo, 3.0 Å into the monolayer MoS₂ from interface 1, monolayer MoS₂ under amorphous HfO₂ (at Mo6, which was bonded to six S), from the valence edge of monolayer MoS₂", "note": "In r²SCAN charge +1 lies 0.38 eV lower, by its relaxation alone, once the defect has moved to a site nearby, which isn't counted here. In r²SCAN charge 0 lies 0.49 eV lower, by its relaxation alone, once the defect has moved to a site nearby, which isn't counted here. In HSE06 these atoms have left their sites in the clean stack, by up to 3.4 Å: in charge +4, +3, +2 and +1, S2, O95 and O160. The energies and levels of such a charge include that rearrangement. In HSE06's charge +4, +3, +2 and +1 the stack has rebonded well beyond the defect, and an atom over 5 Å away has moved by over 1 Å. Its energy and levels include that rearrangement. A cell of twice the area moves HSE06's energy of charge −2 by -0.15 eV and −3 by -0.27 eV, so the values aren't converged to better than that.", "HSE06": 1.07, "HISS": 1.12, "TASK": 0.92, "r²SCAN": 0.81}, {"member": "W: a vacancy of W, 3.1 Å into the monolayer WS₂ from interface 1, monolayer WS₂ under amorphous HfO₂ (at W6, which was bonded to six S), from the valence edge of monolayer WS₂", "note": "In r²SCAN charge 0 lies 0.25 eV lower, by its relaxation alone, once the defect has moved to a site nearby, which isn't counted here. In HSE06's charge +2 and +1 the whole sheet has slid along the film, as only so small a cell allows. That is in its energy. A cell of twice the area moves HSE06's energy of charge −4 by -0.23 eV, so the values aren't converged to better than that. In HSE06's charge +2 and +1 the atoms that have moved or rebonded reach nearly or right across the cell, so that form may need its own periodic images. ", "HSE06": 0.83, "HISS": 0.9, "TASK": 0.64, "r²SCAN": 0.5}], "agreement": {"margin": 0.05, "HISS against HSE06": {"on_each_member's_sign": {"agree": 2, "disagree": 0}, "on_each_pair's_order": {"agree": 1, "disagree": 0}, "mean_difference": 0.06, "mean_absolute_difference_as_percent_of_the_mean_size": 6.3, "mean_absolute_difference_in_changes_between_members_as_percent_of_their_mean_size": 8.3}, "TASK against HSE06": {"on_each_member's_sign": {"agree": 2, "disagree": 0}, "on_each_pair's_order": {"agree": 1, "disagree": 0}, "mean_difference": -0.17, "mean_absolute_difference_as_percent_of_the_mean_size": 17.9, "mean_absolute_difference_in_changes_between_members_as_percent_of_their_mean_size": 16.7}, "r²SCAN against HSE06": {"on_each_member's_sign": {"agree": 2, "disagree": 0}, "on_each_pair's_order": {"agree": 1, "disagree": 0}, "mean_difference": -0.295, "mean_absolute_difference_as_percent_of_the_mean_size": 31.1, "mean_absolute_difference_in_changes_between_members_as_percent_of_their_mean_size": 29.2}}}, {"quantity": "the level 0/−1, in eV over the valence edge that each member names", "methods_and_checks": ["Plane-wave PAW DFT, with waves that fade out about a cutoff of 510 eV and end at 561, the one k-point (¼, ¼, ¼) and 0.01 eV of Gaussian smearing. The meta-GGA r²SCAN and the screened hybrid HSE06 each relaxed all the atoms, at a fixed lattice. In this stack r²SCAN has rVV10 and HSE06 has D3(BJ), and the others have no dispersion. In the model that corrects for periodic images, the sheet has its bulk crystal's permittivities over one layer's spacing, and a further 0.6 Å of vacuum, with smoothed edges, parts it from the insulator on each side. That width was fitted to the far atoms' potentials in 58 charged states of such stacks with glasses, and in five with h-BN. Each cell is a periodic stack of 200 to 350 atoms or so, and a charge's images are corrected for in a model of layered dielectrics. Each charge has the lowest form that a search found near that site with the charge kept at the defect. Where a level lies outside the stack's gap, one of its charges is only metastable, and may lie several eV over a form that gives its carrier to the bands. A layer's band edges are calculated apart, in the same functional on a k-mesh, and lined up by the potential at its inner atoms. They are the bulk material's, and lack a thin layer's confinement, though a monolayer's are those of the lone sheet. A crystal's have r²SCAN's shift from spin–orbit coupling, which nothing else has, and a glass's lie in the tails of its bands. Against 10 measured levels of dangling bonds at Si and SiC under SiO₂, HSE06 was 0.58 eV off on average (28% of the gap). That failed our check, as it did no better between like cases than predicting no change. On Si its +1/0 levels were on average 0.31 eV too low (28%), and its 0/−1 levels 0.13 eV too high (12%). On SiC those of a C adatom over a second-layer C, which may not be the measured centre, were 2.01 eV too high (62%). Against 46 measured levels of main-group defects in bulk crystals, placed in the middle of such stacks' channels, HSE06 gave a value for 43, and was 0.13 eV off on average (7% of the gap). That missed our marks, but beat predicting no change between like cases. Against 24 measured levels of transition metals placed likewise, HSE06 was 0.18 eV off on average (13% of the gap). That passed our check. Against 9 measured levels in insulators, which are less surely assigned, HSE06 gave a value for 7, and was 0.54 eV off on average (8% of the insulator's calculated gap), mostly too low. That missed our marks, but beat predicting no change between like cases. Against 36 measured valence offsets at insulators, HSE06 was 0.73 eV off on average (36% of their size), mostly too low. That missed our marks, but beat predicting no change between like cases. HSE06's isotropic hyperfine couplings were a median of 22% from 9 measured ones. That missed our marks, but beat predicting no change between like cases."], "members": [{"member": "Mo: a vacancy of Mo, 3.0 Å into the monolayer MoS₂ from interface 1, monolayer MoS₂ under amorphous HfO₂ (at Mo6, which was bonded to six S), from the valence edge of monolayer MoS₂", "note": "In HSE06 these two charges are never the lowest together. In r²SCAN charge +1 lies 0.38 eV lower, by its relaxation alone, once the defect has moved to a site nearby, which isn't counted here. In r²SCAN charge 0 lies 0.49 eV lower, by its relaxation alone, once the defect has moved to a site nearby, which isn't counted here. In HSE06 these atoms have left their sites in the clean stack, by up to 3.4 Å: in charge +4, +3, +2 and +1, S2, O95 and O160. The energies and levels of such a charge include that rearrangement. In HSE06's charge +4, +3, +2 and +1 the stack has rebonded well beyond the defect, and an atom over 5 Å away has moved by over 1 Å. Its energy and levels include that rearrangement. A cell of twice the area moves HSE06's energy of charge −2 by -0.15 eV and −3 by -0.27 eV, so the values aren't converged to better than that.", "HSE06": 0.92, "HISS": 0.93, "TASK": 0.9, "r²SCAN": 0.7}, {"member": "W: a vacancy of W, 3.1 Å into the monolayer WS₂ from interface 1, monolayer WS₂ under amorphous HfO₂ (at W6, which was bonded to six S), from the valence edge of monolayer WS₂", "note": "In HSE06 these two charges are never the lowest together. In r²SCAN charge 0 lies 0.25 eV lower, by its relaxation alone, once the defect has moved to a site nearby, which isn't counted here. In HSE06's charge +2 and +1 the whole sheet has slid along the film, as only so small a cell allows. That is in its energy. A cell of twice the area moves HSE06's energy of charge −4 by -0.23 eV, so the values aren't converged to better than that. In HSE06's charge +2 and +1 the atoms that have moved or rebonded reach nearly or right across the cell, so that form may need its own periodic images. ", "HSE06": 0.75, "HISS": 0.73, "TASK": 0.79, "r²SCAN": 0.61}], "agreement": {"margin": 0.05, "HISS against HSE06": {"on_each_member's_sign": {"agree": 2, "disagree": 0}, "on_each_pair's_order": {"agree": 1, "disagree": 0}, "mean_difference": -0.005, "mean_absolute_difference_as_percent_of_the_mean_size": 1.8, "mean_absolute_difference_in_changes_between_members_as_percent_of_their_mean_size": 17.6}, "TASK against HSE06": {"on_each_member's_sign": {"agree": 2, "disagree": 0}, "on_each_pair's_order": {"agree": 1, "disagree": 0}, "mean_difference": 0.01, "mean_absolute_difference_as_percent_of_the_mean_size": 3.6, "mean_absolute_difference_in_changes_between_members_as_percent_of_their_mean_size": 35.3}, "r²SCAN against HSE06": {"on_each_member's_sign": {"agree": 2, "disagree": 0}, "on_each_pair's_order": {"agree": 1, "disagree": 0}, "mean_difference": -0.18, "mean_absolute_difference_as_percent_of_the_mean_size": 21.6, "mean_absolute_difference_in_changes_between_members_as_percent_of_their_mean_size": 47.1}}}, {"quantity": "the level −1/−2, in eV over the valence edge that each member names", "methods_and_checks": ["Plane-wave PAW DFT, with waves that fade out about a cutoff of 510 eV and end at 561, the one k-point (¼, ¼, ¼) and 0.01 eV of Gaussian smearing. The meta-GGA r²SCAN and the screened hybrid HSE06 each relaxed all the atoms, at a fixed lattice. In this stack r²SCAN has rVV10 and HSE06 has D3(BJ), and the others have no dispersion. In the model that corrects for periodic images, the sheet has its bulk crystal's permittivities over one layer's spacing, and a further 0.6 Å of vacuum, with smoothed edges, parts it from the insulator on each side. That width was fitted to the far atoms' potentials in 58 charged states of such stacks with glasses, and in five with h-BN. Each cell is a periodic stack of 200 to 350 atoms or so, and a charge's images are corrected for in a model of layered dielectrics. Each charge has the lowest form that a search found near that site with the charge kept at the defect. Where a level lies outside the stack's gap, one of its charges is only metastable, and may lie several eV over a form that gives its carrier to the bands. A layer's band edges are calculated apart, in the same functional on a k-mesh, and lined up by the potential at its inner atoms. They are the bulk material's, and lack a thin layer's confinement, though a monolayer's are those of the lone sheet. A crystal's have r²SCAN's shift from spin–orbit coupling, which nothing else has, and a glass's lie in the tails of its bands. Against 10 measured levels of dangling bonds at Si and SiC under SiO₂, HSE06 was 0.58 eV off on average (28% of the gap). That failed our check, as it did no better between like cases than predicting no change. On Si its +1/0 levels were on average 0.31 eV too low (28%), and its 0/−1 levels 0.13 eV too high (12%). On SiC those of a C adatom over a second-layer C, which may not be the measured centre, were 2.01 eV too high (62%). Against 46 measured levels of main-group defects in bulk crystals, placed in the middle of such stacks' channels, HSE06 gave a value for 43, and was 0.13 eV off on average (7% of the gap). That missed our marks, but beat predicting no change between like cases. Against 24 measured levels of transition metals placed likewise, HSE06 was 0.18 eV off on average (13% of the gap). That passed our check. Against 9 measured levels in insulators, which are less surely assigned, HSE06 gave a value for 7, and was 0.54 eV off on average (8% of the insulator's calculated gap), mostly too low. That missed our marks, but beat predicting no change between like cases. Against 36 measured valence offsets at insulators, HSE06 was 0.73 eV off on average (36% of their size), mostly too low. That missed our marks, but beat predicting no change between like cases. HSE06's isotropic hyperfine couplings were a median of 22% from 9 measured ones. That missed our marks, but beat predicting no change between like cases."], "members": [{"member": "Mo: a vacancy of Mo, 3.0 Å into the monolayer MoS₂ from interface 1, monolayer MoS₂ under amorphous HfO₂ (at Mo6, which was bonded to six S), from the valence edge of monolayer MoS₂", "note": "In r²SCAN charge +1 lies 0.38 eV lower, by its relaxation alone, once the defect has moved to a site nearby, which isn't counted here. In r²SCAN charge 0 lies 0.49 eV lower, by its relaxation alone, once the defect has moved to a site nearby, which isn't counted here. In HSE06 these atoms have left their sites in the clean stack, by up to 3.4 Å: in charge +4, +3, +2 and +1, S2, O95 and O160. The energies and levels of such a charge include that rearrangement. In HSE06's charge +4, +3, +2 and +1 the stack has rebonded well beyond the defect, and an atom over 5 Å away has moved by over 1 Å. Its energy and levels include that rearrangement. A cell of twice the area moves HSE06's energy of charge −2 by -0.15 eV and −3 by -0.27 eV, so the values aren't converged to better than that.", "HSE06": 1.47, "HISS": 1.55, "TASK": 1.44, "r²SCAN": 1.22}, {"member": "W: a vacancy of W, 3.1 Å into the monolayer WS₂ from interface 1, monolayer WS₂ under amorphous HfO₂ (at W6, which was bonded to six S), from the valence edge of monolayer WS₂", "note": "In r²SCAN charge 0 lies 0.25 eV lower, by its relaxation alone, once the defect has moved to a site nearby, which isn't counted here. In HSE06's charge +2 and +1 the whole sheet has slid along the film, as only so small a cell allows. That is in its energy. A cell of twice the area moves HSE06's energy of charge −4 by -0.23 eV, so the values aren't converged to better than that. In HSE06's charge +2 and +1 the atoms that have moved or rebonded reach nearly or right across the cell, so that form may need its own periodic images. ", "HSE06": 1.26, "HISS": 1.27, "TASK": 1.3, "r²SCAN": 1.08}], "agreement": {"margin": 0.05, "HISS against HSE06": {"on_each_member's_sign": {"agree": 2, "disagree": 0}, "on_each_pair's_order": {"agree": 1, "disagree": 0}, "mean_difference": 0.045, "mean_absolute_difference_as_percent_of_the_mean_size": 3.3, "mean_absolute_difference_in_changes_between_members_as_percent_of_their_mean_size": 33.3}, "TASK against HSE06": {"on_each_member's_sign": {"agree": 2, "disagree": 0}, "on_each_pair's_order": {"agree": 1, "disagree": 0}, "mean_difference": 0.005, "mean_absolute_difference_as_percent_of_the_mean_size": 2.6, "mean_absolute_difference_in_changes_between_members_as_percent_of_their_mean_size": 33.3}, "r²SCAN against HSE06": {"on_each_member's_sign": {"agree": 2, "disagree": 0}, "on_each_pair's_order": {"agree": 1, "disagree": 0}, "mean_difference": -0.215, "mean_absolute_difference_as_percent_of_the_mean_size": 15.8, "mean_absolute_difference_in_changes_between_members_as_percent_of_their_mean_size": 33.3}}}, {"quantity": "the level −2/−3, in eV over the valence edge that each member names", "methods_and_checks": ["Plane-wave PAW DFT, with waves that fade out about a cutoff of 510 eV and end at 561, the one k-point (¼, ¼, ¼) and 0.01 eV of Gaussian smearing. The meta-GGA r²SCAN and the screened hybrid HSE06 each relaxed all the atoms, at a fixed lattice. In this stack r²SCAN has rVV10 and HSE06 has D3(BJ), and the others have no dispersion. In the model that corrects for periodic images, the sheet has its bulk crystal's permittivities over one layer's spacing, and a further 0.6 Å of vacuum, with smoothed edges, parts it from the insulator on each side. That width was fitted to the far atoms' potentials in 58 charged states of such stacks with glasses, and in five with h-BN. Each cell is a periodic stack of 200 to 350 atoms or so, and a charge's images are corrected for in a model of layered dielectrics. Each charge has the lowest form that a search found near that site with the charge kept at the defect. Where a level lies outside the stack's gap, one of its charges is only metastable, and may lie several eV over a form that gives its carrier to the bands. A layer's band edges are calculated apart, in the same functional on a k-mesh, and lined up by the potential at its inner atoms. They are the bulk material's, and lack a thin layer's confinement, though a monolayer's are those of the lone sheet. A crystal's have r²SCAN's shift from spin–orbit coupling, which nothing else has, and a glass's lie in the tails of its bands. Against 10 measured levels of dangling bonds at Si and SiC under SiO₂, HSE06 was 0.58 eV off on average (28% of the gap). That failed our check, as it did no better between like cases than predicting no change. On Si its +1/0 levels were on average 0.31 eV too low (28%), and its 0/−1 levels 0.13 eV too high (12%). On SiC those of a C adatom over a second-layer C, which may not be the measured centre, were 2.01 eV too high (62%). Against 46 measured levels of main-group defects in bulk crystals, placed in the middle of such stacks' channels, HSE06 gave a value for 43, and was 0.13 eV off on average (7% of the gap). That missed our marks, but beat predicting no change between like cases. Against 24 measured levels of transition metals placed likewise, HSE06 was 0.18 eV off on average (13% of the gap). That passed our check. Against 9 measured levels in insulators, which are less surely assigned, HSE06 gave a value for 7, and was 0.54 eV off on average (8% of the insulator's calculated gap), mostly too low. That missed our marks, but beat predicting no change between like cases. Against 36 measured valence offsets at insulators, HSE06 was 0.73 eV off on average (36% of their size), mostly too low. That missed our marks, but beat predicting no change between like cases. HSE06's isotropic hyperfine couplings were a median of 22% from 9 measured ones. That missed our marks, but beat predicting no change between like cases."], "members": [{"member": "Mo: a vacancy of Mo, 3.0 Å into the monolayer MoS₂ from interface 1, monolayer MoS₂ under amorphous HfO₂ (at Mo6, which was bonded to six S), from the valence edge of monolayer MoS₂", "note": "In r²SCAN charge +1 lies 0.38 eV lower, by its relaxation alone, once the defect has moved to a site nearby, which isn't counted here. In r²SCAN charge 0 lies 0.49 eV lower, by its relaxation alone, once the defect has moved to a site nearby, which isn't counted here. In HSE06 these atoms have left their sites in the clean stack, by up to 3.4 Å: in charge +4, +3, +2 and +1, S2, O95 and O160. The energies and levels of such a charge include that rearrangement. In HSE06's charge +4, +3, +2 and +1 the stack has rebonded well beyond the defect, and an atom over 5 Å away has moved by over 1 Å. Its energy and levels include that rearrangement. A cell of twice the area moves HSE06's energy of charge −2 by -0.15 eV and −3 by -0.27 eV, so the values aren't converged to better than that.", "HSE06": 2.14, "HISS": 2.19, "TASK": 2.15, "r²SCAN": 1.83}, {"member": "W: a vacancy of W, 3.1 Å into the monolayer WS₂ from interface 1, monolayer WS₂ under amorphous HfO₂ (at W6, which was bonded to six S), from the valence edge of monolayer WS₂", "note": "In r²SCAN charge 0 lies 0.25 eV lower, by its relaxation alone, once the defect has moved to a site nearby, which isn't counted here. In HSE06's charge +2 and +1 the whole sheet has slid along the film, as only so small a cell allows. That is in its energy. A cell of twice the area moves HSE06's energy of charge −4 by -0.23 eV, so the values aren't converged to better than that. In HSE06's charge +2 and +1 the atoms that have moved or rebonded reach nearly or right across the cell, so that form may need its own periodic images. ", "HSE06": 1.85, "HISS": 1.95, "TASK": 1.95, "r²SCAN": 1.6}], "agreement": {"margin": 0.05, "HISS against HSE06": {"on_each_member's_sign": {"agree": 2, "disagree": 0}, "on_each_pair's_order": {"agree": 1, "disagree": 0}, "mean_difference": 0.075, "mean_absolute_difference_as_percent_of_the_mean_size": 3.8, "mean_absolute_difference_in_changes_between_members_as_percent_of_their_mean_size": 17.2}, "TASK against HSE06": {"on_each_member's_sign": {"agree": 2, "disagree": 0}, "on_each_pair's_order": {"agree": 1, "disagree": 0}, "mean_difference": 0.055, "mean_absolute_difference_as_percent_of_the_mean_size": 2.8, "mean_absolute_difference_in_changes_between_members_as_percent_of_their_mean_size": 31.0}, "r²SCAN against HSE06": {"on_each_member's_sign": {"agree": 2, "disagree": 0}, "on_each_pair's_order": {"agree": 1, "disagree": 0}, "mean_difference": -0.28, "mean_absolute_difference_as_percent_of_the_mean_size": 14.0, "mean_absolute_difference_in_changes_between_members_as_percent_of_their_mean_size": 20.7}}}, {"quantity": "the formation energy of charge +2, in eV, with atoms exchanged with their elements and the Fermi level at the valence edge that each member names", "methods_and_checks": ["Plane-wave PAW DFT, with waves that fade out about a cutoff of 510 eV and end at 561, the one k-point (¼, ¼, ¼) and 0.01 eV of Gaussian smearing. The meta-GGA r²SCAN and the screened hybrid HSE06 each relaxed all the atoms, at a fixed lattice. In this stack r²SCAN has rVV10 and HSE06 has D3(BJ), and the others have no dispersion. In the model that corrects for periodic images, the sheet has its bulk crystal's permittivities over one layer's spacing, and a further 0.6 Å of vacuum, with smoothed edges, parts it from the insulator on each side. That width was fitted to the far atoms' potentials in 58 charged states of such stacks with glasses, and in five with h-BN. Each cell is a periodic stack of 200 to 350 atoms or so, and a charge's images are corrected for in a model of layered dielectrics. Each charge has the lowest form that a search found near that site with the charge kept at the defect. Where a level lies outside the stack's gap, one of its charges is only metastable, and may lie several eV over a form that gives its carrier to the bands. A layer's band edges are calculated apart, in the same functional on a k-mesh, and lined up by the potential at its inner atoms. They are the bulk material's, and lack a thin layer's confinement, though a monolayer's are those of the lone sheet. A crystal's have r²SCAN's shift from spin–orbit coupling, which nothing else has, and a glass's lie in the tails of its bands. Against 10 measured levels of dangling bonds at Si and SiC under SiO₂, HSE06 was 0.58 eV off on average (28% of the gap). That failed our check, as it did no better between like cases than predicting no change. On Si its +1/0 levels were on average 0.31 eV too low (28%), and its 0/−1 levels 0.13 eV too high (12%). On SiC those of a C adatom over a second-layer C, which may not be the measured centre, were 2.01 eV too high (62%). Against 46 measured levels of main-group defects in bulk crystals, placed in the middle of such stacks' channels, HSE06 gave a value for 43, and was 0.13 eV off on average (7% of the gap). That missed our marks, but beat predicting no change between like cases. Against 24 measured levels of transition metals placed likewise, HSE06 was 0.18 eV off on average (13% of the gap). That passed our check. Against 9 measured levels in insulators, which are less surely assigned, HSE06 gave a value for 7, and was 0.54 eV off on average (8% of the insulator's calculated gap), mostly too low. That missed our marks, but beat predicting no change between like cases. Against 36 measured valence offsets at insulators, HSE06 was 0.73 eV off on average (36% of their size), mostly too low. That missed our marks, but beat predicting no change between like cases. HSE06's isotropic hyperfine couplings were a median of 22% from 9 measured ones. That missed our marks, but beat predicting no change between like cases."], "members": [{"member": "Mo: a vacancy of Mo, 3.0 Å into the monolayer MoS₂ from interface 1, monolayer MoS₂ under amorphous HfO₂ (at Mo6, which was bonded to six S), from the valence edge of monolayer MoS₂", "note": "In r²SCAN charge +1 lies 0.38 eV lower, by its relaxation alone, once the defect has moved to a site nearby, which isn't counted here. In r²SCAN charge 0 lies 0.49 eV lower, by its relaxation alone, once the defect has moved to a site nearby, which isn't counted here. In HSE06 these atoms have left their sites in the clean stack, by up to 3.4 Å: in charge +4, +3, +2 and +1, S2, O95 and O160. The energies and levels of such a charge include that rearrangement. In HSE06's charge +4, +3, +2 and +1 the stack has rebonded well beyond the defect, and an atom over 5 Å away has moved by over 1 Å. Its energy and levels include that rearrangement. A cell of twice the area moves HSE06's energy of charge −2 by -0.15 eV and −3 by -0.27 eV, so the values aren't converged to better than that.", "HSE06": 5.81, "HISS": 5.67, "r²SCAN": 5.86}, {"member": "W: a vacancy of W, 3.1 Å into the monolayer WS₂ from interface 1, monolayer WS₂ under amorphous HfO₂ (at W6, which was bonded to six S), from the valence edge of monolayer WS₂", "note": "In r²SCAN charge 0 lies 0.25 eV lower, by its relaxation alone, once the defect has moved to a site nearby, which isn't counted here. In HSE06's charge +2 and +1 the whole sheet has slid along the film, as only so small a cell allows. That is in its energy. A cell of twice the area moves HSE06's energy of charge −4 by -0.23 eV, so the values aren't converged to better than that. In HSE06's charge +2 and +1 the atoms that have moved or rebonded reach nearly or right across the cell, so that form may need its own periodic images. ", "HSE06": 6.43, "HISS": 6.43, "r²SCAN": 6.27}], "agreement": {"margin": 0.05, "all methods": {"on_each_member's_sign": {"agree": 2, "disagree": 0}, "on_each_pair's_order": {"agree": 1, "disagree": 0}}, "HISS against HSE06": {"on_each_member's_sign": {"agree": 2, "disagree": 0}, "on_each_pair's_order": {"agree": 1, "disagree": 0}, "mean_difference": -0.07, "mean_absolute_difference_as_percent_of_the_mean_size": 1.1, "mean_absolute_difference_in_changes_between_members_as_percent_of_their_mean_size": 22.6}, "r²SCAN against HSE06": {"on_each_member's_sign": {"agree": 2, "disagree": 0}, "on_each_pair's_order": {"agree": 1, "disagree": 0}, "mean_difference": -0.055, "mean_absolute_difference_as_percent_of_the_mean_size": 1.7, "mean_absolute_difference_in_changes_between_members_as_percent_of_their_mean_size": 33.9}}}, {"quantity": "the formation energy of charge +1, in eV, with atoms exchanged with their elements and the Fermi level at the valence edge that each member names", "methods_and_checks": ["Plane-wave PAW DFT, with waves that fade out about a cutoff of 510 eV and end at 561, the one k-point (¼, ¼, ¼) and 0.01 eV of Gaussian smearing. The meta-GGA r²SCAN and the screened hybrid HSE06 each relaxed all the atoms, at a fixed lattice. In this stack r²SCAN has rVV10 and HSE06 has D3(BJ), and the others have no dispersion. In the model that corrects for periodic images, the sheet has its bulk crystal's permittivities over one layer's spacing, and a further 0.6 Å of vacuum, with smoothed edges, parts it from the insulator on each side. That width was fitted to the far atoms' potentials in 58 charged states of such stacks with glasses, and in five with h-BN. Each cell is a periodic stack of 200 to 350 atoms or so, and a charge's images are corrected for in a model of layered dielectrics. Each charge has the lowest form that a search found near that site with the charge kept at the defect. Where a level lies outside the stack's gap, one of its charges is only metastable, and may lie several eV over a form that gives its carrier to the bands. A layer's band edges are calculated apart, in the same functional on a k-mesh, and lined up by the potential at its inner atoms. They are the bulk material's, and lack a thin layer's confinement, though a monolayer's are those of the lone sheet. A crystal's have r²SCAN's shift from spin–orbit coupling, which nothing else has, and a glass's lie in the tails of its bands. Against 10 measured levels of dangling bonds at Si and SiC under SiO₂, HSE06 was 0.58 eV off on average (28% of the gap). That failed our check, as it did no better between like cases than predicting no change. On Si its +1/0 levels were on average 0.31 eV too low (28%), and its 0/−1 levels 0.13 eV too high (12%). On SiC those of a C adatom over a second-layer C, which may not be the measured centre, were 2.01 eV too high (62%). Against 46 measured levels of main-group defects in bulk crystals, placed in the middle of such stacks' channels, HSE06 gave a value for 43, and was 0.13 eV off on average (7% of the gap). That missed our marks, but beat predicting no change between like cases. Against 24 measured levels of transition metals placed likewise, HSE06 was 0.18 eV off on average (13% of the gap). That passed our check. Against 9 measured levels in insulators, which are less surely assigned, HSE06 gave a value for 7, and was 0.54 eV off on average (8% of the insulator's calculated gap), mostly too low. That missed our marks, but beat predicting no change between like cases. Against 36 measured valence offsets at insulators, HSE06 was 0.73 eV off on average (36% of their size), mostly too low. That missed our marks, but beat predicting no change between like cases. HSE06's isotropic hyperfine couplings were a median of 22% from 9 measured ones. That missed our marks, but beat predicting no change between like cases."], "members": [{"member": "Mo: a vacancy of Mo, 3.0 Å into the monolayer MoS₂ from interface 1, monolayer MoS₂ under amorphous HfO₂ (at Mo6, which was bonded to six S), from the valence edge of monolayer MoS₂", "note": "In r²SCAN charge +1 lies 0.38 eV lower, by its relaxation alone, once the defect has moved to a site nearby, which isn't counted here. In r²SCAN charge 0 lies 0.49 eV lower, by its relaxation alone, once the defect has moved to a site nearby, which isn't counted here. In HSE06 these atoms have left their sites in the clean stack, by up to 3.4 Å: in charge +4, +3, +2 and +1, S2, O95 and O160. The energies and levels of such a charge include that rearrangement. In HSE06's charge +4, +3, +2 and +1 the stack has rebonded well beyond the defect, and an atom over 5 Å away has moved by over 1 Å. Its energy and levels include that rearrangement. A cell of twice the area moves HSE06's energy of charge −2 by -0.15 eV and −3 by -0.27 eV, so the values aren't converged to better than that.", "HSE06": 6.71, "HISS": 6.5, "r²SCAN": 6.56}, {"member": "W: a vacancy of W, 3.1 Å into the monolayer WS₂ from interface 1, monolayer WS₂ under amorphous HfO₂ (at W6, which was bonded to six S), from the valence edge of monolayer WS₂", "note": "In r²SCAN charge 0 lies 0.25 eV lower, by its relaxation alone, once the defect has moved to a site nearby, which isn't counted here. In HSE06's charge +2 and +1 the whole sheet has slid along the film, as only so small a cell allows. That is in its energy. A cell of twice the area moves HSE06's energy of charge −4 by -0.23 eV, so the values aren't converged to better than that. In HSE06's charge +2 and +1 the atoms that have moved or rebonded reach nearly or right across the cell, so that form may need its own periodic images. ", "HSE06": 6.87, "HISS": 6.8, "r²SCAN": 6.6}], "agreement": {"margin": 0.05, "all methods": {"on_each_member's_sign": {"agree": 2, "disagree": 0}, "on_each_pair's_order": {"agree": 0, "disagree": 0, "too_close_to_tell": 1}}, "HISS against HSE06": {"on_each_member's_sign": {"agree": 2, "disagree": 0}, "on_each_pair's_order": {"agree": 1, "disagree": 0}, "mean_difference": -0.14, "mean_absolute_difference_as_percent_of_the_mean_size": 2.1, "mean_absolute_difference_in_changes_between_members_as_percent_of_their_mean_size": 87.5}, "r²SCAN against HSE06": {"on_each_member's_sign": {"agree": 2, "disagree": 0}, "on_each_pair's_order": {"agree": 0, "disagree": 0, "too_close_to_tell": 1}, "mean_difference": -0.21, "mean_absolute_difference_as_percent_of_the_mean_size": 3.1, "mean_absolute_difference_in_changes_between_members_as_percent_of_their_mean_size": 75.0}}}, {"quantity": "the formation energy of charge 0, in eV, with atoms exchanged with their elements", "methods_and_checks": ["Plane-wave PAW DFT, with waves that fade out about a cutoff of 510 eV and end at 561, the one k-point (¼, ¼, ¼) and 0.01 eV of Gaussian smearing. The meta-GGA r²SCAN and the screened hybrid HSE06 each relaxed all the atoms, at a fixed lattice. In this stack r²SCAN has rVV10 and HSE06 has D3(BJ), and the others have no dispersion. In the model that corrects for periodic images, the sheet has its bulk crystal's permittivities over one layer's spacing, and a further 0.6 Å of vacuum, with smoothed edges, parts it from the insulator on each side. That width was fitted to the far atoms' potentials in 58 charged states of such stacks with glasses, and in five with h-BN. Each cell is a periodic stack of 200 to 350 atoms or so, and a charge's images are corrected for in a model of layered dielectrics. Each charge has the lowest form that a search found near that site with the charge kept at the defect. Where a level lies outside the stack's gap, one of its charges is only metastable, and may lie several eV over a form that gives its carrier to the bands. A layer's band edges are calculated apart, in the same functional on a k-mesh, and lined up by the potential at its inner atoms. They are the bulk material's, and lack a thin layer's confinement, though a monolayer's are those of the lone sheet. A crystal's have r²SCAN's shift from spin–orbit coupling, which nothing else has, and a glass's lie in the tails of its bands. Against 10 measured levels of dangling bonds at Si and SiC under SiO₂, HSE06 was 0.58 eV off on average (28% of the gap). That failed our check, as it did no better between like cases than predicting no change. On Si its +1/0 levels were on average 0.31 eV too low (28%), and its 0/−1 levels 0.13 eV too high (12%). On SiC those of a C adatom over a second-layer C, which may not be the measured centre, were 2.01 eV too high (62%). Against 46 measured levels of main-group defects in bulk crystals, placed in the middle of such stacks' channels, HSE06 gave a value for 43, and was 0.13 eV off on average (7% of the gap). That missed our marks, but beat predicting no change between like cases. Against 24 measured levels of transition metals placed likewise, HSE06 was 0.18 eV off on average (13% of the gap). That passed our check. Against 9 measured levels in insulators, which are less surely assigned, HSE06 gave a value for 7, and was 0.54 eV off on average (8% of the insulator's calculated gap), mostly too low. That missed our marks, but beat predicting no change between like cases. Against 36 measured valence offsets at insulators, HSE06 was 0.73 eV off on average (36% of their size), mostly too low. That missed our marks, but beat predicting no change between like cases. HSE06's isotropic hyperfine couplings were a median of 22% from 9 measured ones. That missed our marks, but beat predicting no change between like cases."], "members": [{"member": "Mo: a vacancy of Mo, 3.0 Å into the monolayer MoS₂ from interface 1, monolayer MoS₂ under amorphous HfO₂ (at Mo6, which was bonded to six S), from the valence edge of monolayer MoS₂", "note": "In r²SCAN charge +1 lies 0.38 eV lower, by its relaxation alone, once the defect has moved to a site nearby, which isn't counted here. In r²SCAN charge 0 lies 0.49 eV lower, by its relaxation alone, once the defect has moved to a site nearby, which isn't counted here. In HSE06 these atoms have left their sites in the clean stack, by up to 3.4 Å: in charge +4, +3, +2 and +1, S2, O95 and O160. The energies and levels of such a charge include that rearrangement. In HSE06's charge +4, +3, +2 and +1 the stack has rebonded well beyond the defect, and an atom over 5 Å away has moved by over 1 Å. Its energy and levels include that rearrangement. A cell of twice the area moves HSE06's energy of charge −2 by -0.15 eV and −3 by -0.27 eV, so the values aren't converged to better than that.", "HSE06": 7.92, "HISS": 7.81, "r²SCAN": 7.48}, {"member": "W: a vacancy of W, 3.1 Å into the monolayer WS₂ from interface 1, monolayer WS₂ under amorphous HfO₂ (at W6, which was bonded to six S), from the valence edge of monolayer WS₂", "note": "In r²SCAN charge 0 lies 0.25 eV lower, by its relaxation alone, once the defect has moved to a site nearby, which isn't counted here. In HSE06's charge +2 and +1 the whole sheet has slid along the film, as only so small a cell allows. That is in its energy. A cell of twice the area moves HSE06's energy of charge −4 by -0.23 eV, so the values aren't converged to better than that. In HSE06's charge +2 and +1 the atoms that have moved or rebonded reach nearly or right across the cell, so that form may need its own periodic images. ", "HSE06": 7.77, "HISS": 7.88, "r²SCAN": 6.99}], "agreement": {"margin": 0.05, "all methods": {"on_each_member's_sign": {"agree": 2, "disagree": 0}, "on_each_pair's_order": {"agree": 0, "disagree": 1}}, "HISS against HSE06": {"on_each_member's_sign": {"agree": 2, "disagree": 0}, "on_each_pair's_order": {"agree": 0, "disagree": 1}, "mean_difference": 0.0, "mean_absolute_difference_as_percent_of_the_mean_size": 1.4, "mean_absolute_difference_in_changes_between_members_as_percent_of_their_mean_size": 146.7}, "r²SCAN against HSE06": {"on_each_member's_sign": {"agree": 2, "disagree": 0}, "on_each_pair's_order": {"agree": 1, "disagree": 0}, "mean_difference": -0.61, "mean_absolute_difference_as_percent_of_the_mean_size": 7.8, "mean_absolute_difference_in_changes_between_members_as_percent_of_their_mean_size": 226.7}}}, {"quantity": "the formation energy of charge −1, in eV, with atoms exchanged with their elements and the Fermi level at the valence edge that each member names", "methods_and_checks": ["Plane-wave PAW DFT, with waves that fade out about a cutoff of 510 eV and end at 561, the one k-point (¼, ¼, ¼) and 0.01 eV of Gaussian smearing. The meta-GGA r²SCAN and the screened hybrid HSE06 each relaxed all the atoms, at a fixed lattice. In this stack r²SCAN has rVV10 and HSE06 has D3(BJ), and the others have no dispersion. In the model that corrects for periodic images, the sheet has its bulk crystal's permittivities over one layer's spacing, and a further 0.6 Å of vacuum, with smoothed edges, parts it from the insulator on each side. That width was fitted to the far atoms' potentials in 58 charged states of such stacks with glasses, and in five with h-BN. Each cell is a periodic stack of 200 to 350 atoms or so, and a charge's images are corrected for in a model of layered dielectrics. Each charge has the lowest form that a search found near that site with the charge kept at the defect. Where a level lies outside the stack's gap, one of its charges is only metastable, and may lie several eV over a form that gives its carrier to the bands. A layer's band edges are calculated apart, in the same functional on a k-mesh, and lined up by the potential at its inner atoms. They are the bulk material's, and lack a thin layer's confinement, though a monolayer's are those of the lone sheet. A crystal's have r²SCAN's shift from spin–orbit coupling, which nothing else has, and a glass's lie in the tails of its bands. Against 10 measured levels of dangling bonds at Si and SiC under SiO₂, HSE06 was 0.58 eV off on average (28% of the gap). That failed our check, as it did no better between like cases than predicting no change. On Si its +1/0 levels were on average 0.31 eV too low (28%), and its 0/−1 levels 0.13 eV too high (12%). On SiC those of a C adatom over a second-layer C, which may not be the measured centre, were 2.01 eV too high (62%). Against 46 measured levels of main-group defects in bulk crystals, placed in the middle of such stacks' channels, HSE06 gave a value for 43, and was 0.13 eV off on average (7% of the gap). That missed our marks, but beat predicting no change between like cases. Against 24 measured levels of transition metals placed likewise, HSE06 was 0.18 eV off on average (13% of the gap). That passed our check. Against 9 measured levels in insulators, which are less surely assigned, HSE06 gave a value for 7, and was 0.54 eV off on average (8% of the insulator's calculated gap), mostly too low. That missed our marks, but beat predicting no change between like cases. Against 36 measured valence offsets at insulators, HSE06 was 0.73 eV off on average (36% of their size), mostly too low. That missed our marks, but beat predicting no change between like cases. HSE06's isotropic hyperfine couplings were a median of 22% from 9 measured ones. That missed our marks, but beat predicting no change between like cases."], "members": [{"member": "Mo: a vacancy of Mo, 3.0 Å into the monolayer MoS₂ from interface 1, monolayer MoS₂ under amorphous HfO₂ (at Mo6, which was bonded to six S), from the valence edge of monolayer MoS₂", "note": "In r²SCAN charge +1 lies 0.38 eV lower, by its relaxation alone, once the defect has moved to a site nearby, which isn't counted here. In r²SCAN charge 0 lies 0.49 eV lower, by its relaxation alone, once the defect has moved to a site nearby, which isn't counted here. In HSE06 these atoms have left their sites in the clean stack, by up to 3.4 Å: in charge +4, +3, +2 and +1, S2, O95 and O160. The energies and levels of such a charge include that rearrangement. In HSE06's charge +4, +3, +2 and +1 the stack has rebonded well beyond the defect, and an atom over 5 Å away has moved by over 1 Å. Its energy and levels include that rearrangement. A cell of twice the area moves HSE06's energy of charge −2 by -0.15 eV and −3 by -0.27 eV, so the values aren't converged to better than that.", "HSE06": 8.85, "HISS": 8.73, "r²SCAN": 8.18}, {"member": "W: a vacancy of W, 3.1 Å into the monolayer WS₂ from interface 1, monolayer WS₂ under amorphous HfO₂ (at W6, which was bonded to six S), from the valence edge of monolayer WS₂", "note": "In r²SCAN charge 0 lies 0.25 eV lower, by its relaxation alone, once the defect has moved to a site nearby, which isn't counted here. In HSE06's charge +2 and +1 the whole sheet has slid along the film, as only so small a cell allows. That is in its energy. A cell of twice the area moves HSE06's energy of charge −4 by -0.23 eV, so the values aren't converged to better than that. In HSE06's charge +2 and +1 the atoms that have moved or rebonded reach nearly or right across the cell, so that form may need its own periodic images. ", "HSE06": 8.52, "HISS": 8.61, "r²SCAN": 7.6}], "agreement": {"margin": 0.05, "all methods": {"on_each_member's_sign": {"agree": 2, "disagree": 0}, "on_each_pair's_order": {"agree": 1, "disagree": 0}}, "HISS against HSE06": {"on_each_member's_sign": {"agree": 2, "disagree": 0}, "on_each_pair's_order": {"agree": 1, "disagree": 0}, "mean_difference": -0.015, "mean_absolute_difference_as_percent_of_the_mean_size": 1.2, "mean_absolute_difference_in_changes_between_members_as_percent_of_their_mean_size": 63.6}, "r²SCAN against HSE06": {"on_each_member's_sign": {"agree": 2, "disagree": 0}, "on_each_pair's_order": {"agree": 1, "disagree": 0}, "mean_difference": -0.795, "mean_absolute_difference_as_percent_of_the_mean_size": 9.2, "mean_absolute_difference_in_changes_between_members_as_percent_of_their_mean_size": 75.8}}}, {"quantity": "the formation energy of charge −2, in eV, with atoms exchanged with their elements and the Fermi level at the valence edge that each member names", "methods_and_checks": ["Plane-wave PAW DFT, with waves that fade out about a cutoff of 510 eV and end at 561, the one k-point (¼, ¼, ¼) and 0.01 eV of Gaussian smearing. The meta-GGA r²SCAN and the screened hybrid HSE06 each relaxed all the atoms, at a fixed lattice. In this stack r²SCAN has rVV10 and HSE06 has D3(BJ), and the others have no dispersion. In the model that corrects for periodic images, the sheet has its bulk crystal's permittivities over one layer's spacing, and a further 0.6 Å of vacuum, with smoothed edges, parts it from the insulator on each side. That width was fitted to the far atoms' potentials in 58 charged states of such stacks with glasses, and in five with h-BN. Each cell is a periodic stack of 200 to 350 atoms or so, and a charge's images are corrected for in a model of layered dielectrics. Each charge has the lowest form that a search found near that site with the charge kept at the defect. Where a level lies outside the stack's gap, one of its charges is only metastable, and may lie several eV over a form that gives its carrier to the bands. A layer's band edges are calculated apart, in the same functional on a k-mesh, and lined up by the potential at its inner atoms. They are the bulk material's, and lack a thin layer's confinement, though a monolayer's are those of the lone sheet. A crystal's have r²SCAN's shift from spin–orbit coupling, which nothing else has, and a glass's lie in the tails of its bands. Against 10 measured levels of dangling bonds at Si and SiC under SiO₂, HSE06 was 0.58 eV off on average (28% of the gap). That failed our check, as it did no better between like cases than predicting no change. On Si its +1/0 levels were on average 0.31 eV too low (28%), and its 0/−1 levels 0.13 eV too high (12%). On SiC those of a C adatom over a second-layer C, which may not be the measured centre, were 2.01 eV too high (62%). Against 46 measured levels of main-group defects in bulk crystals, placed in the middle of such stacks' channels, HSE06 gave a value for 43, and was 0.13 eV off on average (7% of the gap). That missed our marks, but beat predicting no change between like cases. Against 24 measured levels of transition metals placed likewise, HSE06 was 0.18 eV off on average (13% of the gap). That passed our check. Against 9 measured levels in insulators, which are less surely assigned, HSE06 gave a value for 7, and was 0.54 eV off on average (8% of the insulator's calculated gap), mostly too low. That missed our marks, but beat predicting no change between like cases. Against 36 measured valence offsets at insulators, HSE06 was 0.73 eV off on average (36% of their size), mostly too low. That missed our marks, but beat predicting no change between like cases. HSE06's isotropic hyperfine couplings were a median of 22% from 9 measured ones. That missed our marks, but beat predicting no change between like cases."], "members": [{"member": "Mo: a vacancy of Mo, 3.0 Å into the monolayer MoS₂ from interface 1, monolayer MoS₂ under amorphous HfO₂ (at Mo6, which was bonded to six S), from the valence edge of monolayer MoS₂", "note": "In r²SCAN charge +1 lies 0.38 eV lower, by its relaxation alone, once the defect has moved to a site nearby, which isn't counted here. In r²SCAN charge 0 lies 0.49 eV lower, by its relaxation alone, once the defect has moved to a site nearby, which isn't counted here. In HSE06 these atoms have left their sites in the clean stack, by up to 3.4 Å: in charge +4, +3, +2 and +1, S2, O95 and O160. The energies and levels of such a charge include that rearrangement. In HSE06's charge +4, +3, +2 and +1 the stack has rebonded well beyond the defect, and an atom over 5 Å away has moved by over 1 Å. Its energy and levels include that rearrangement. A cell of twice the area moves HSE06's energy of charge −2 by -0.15 eV and −3 by -0.27 eV, so the values aren't converged to better than that.", "HSE06": 10.32, "HISS": 10.28, "r²SCAN": 9.4}, {"member": "W: a vacancy of W, 3.1 Å into the monolayer WS₂ from interface 1, monolayer WS₂ under amorphous HfO₂ (at W6, which was bonded to six S), from the valence edge of monolayer WS₂", "note": "In r²SCAN charge 0 lies 0.25 eV lower, by its relaxation alone, once the defect has moved to a site nearby, which isn't counted here. In HSE06's charge +2 and +1 the whole sheet has slid along the film, as only so small a cell allows. That is in its energy. A cell of twice the area moves HSE06's energy of charge −4 by -0.23 eV, so the values aren't converged to better than that. In HSE06's charge +2 and +1 the atoms that have moved or rebonded reach nearly or right across the cell, so that form may need its own periodic images. ", "HSE06": 9.78, "HISS": 9.88, "r²SCAN": 8.67}], "agreement": {"margin": 0.05, "all methods": {"on_each_member's_sign": {"agree": 2, "disagree": 0}, "on_each_pair's_order": {"agree": 1, "disagree": 0}}, "HISS against HSE06": {"on_each_member's_sign": {"agree": 2, "disagree": 0}, "on_each_pair's_order": {"agree": 1, "disagree": 0}, "mean_difference": 0.03, "mean_absolute_difference_as_percent_of_the_mean_size": 0.7, "mean_absolute_difference_in_changes_between_members_as_percent_of_their_mean_size": 25.9}, "r²SCAN against HSE06": {"on_each_member's_sign": {"agree": 2, "disagree": 0}, "on_each_pair's_order": {"agree": 1, "disagree": 0}, "mean_difference": -1.01, "mean_absolute_difference_as_percent_of_the_mean_size": 10.1, "mean_absolute_difference_in_changes_between_members_as_percent_of_their_mean_size": 35.2}}}, {"quantity": "the formation energy of charge −3, in eV, with atoms exchanged with their elements and the Fermi level at the valence edge that each member names", "methods_and_checks": ["Plane-wave PAW DFT, with waves that fade out about a cutoff of 510 eV and end at 561, the one k-point (¼, ¼, ¼) and 0.01 eV of Gaussian smearing. The meta-GGA r²SCAN and the screened hybrid HSE06 each relaxed all the atoms, at a fixed lattice. In this stack r²SCAN has rVV10 and HSE06 has D3(BJ), and the others have no dispersion. In the model that corrects for periodic images, the sheet has its bulk crystal's permittivities over one layer's spacing, and a further 0.6 Å of vacuum, with smoothed edges, parts it from the insulator on each side. That width was fitted to the far atoms' potentials in 58 charged states of such stacks with glasses, and in five with h-BN. Each cell is a periodic stack of 200 to 350 atoms or so, and a charge's images are corrected for in a model of layered dielectrics. Each charge has the lowest form that a search found near that site with the charge kept at the defect. Where a level lies outside the stack's gap, one of its charges is only metastable, and may lie several eV over a form that gives its carrier to the bands. A layer's band edges are calculated apart, in the same functional on a k-mesh, and lined up by the potential at its inner atoms. They are the bulk material's, and lack a thin layer's confinement, though a monolayer's are those of the lone sheet. A crystal's have r²SCAN's shift from spin–orbit coupling, which nothing else has, and a glass's lie in the tails of its bands. Against 10 measured levels of dangling bonds at Si and SiC under SiO₂, HSE06 was 0.58 eV off on average (28% of the gap). That failed our check, as it did no better between like cases than predicting no change. On Si its +1/0 levels were on average 0.31 eV too low (28%), and its 0/−1 levels 0.13 eV too high (12%). On SiC those of a C adatom over a second-layer C, which may not be the measured centre, were 2.01 eV too high (62%). Against 46 measured levels of main-group defects in bulk crystals, placed in the middle of such stacks' channels, HSE06 gave a value for 43, and was 0.13 eV off on average (7% of the gap). That missed our marks, but beat predicting no change between like cases. Against 24 measured levels of transition metals placed likewise, HSE06 was 0.18 eV off on average (13% of the gap). That passed our check. Against 9 measured levels in insulators, which are less surely assigned, HSE06 gave a value for 7, and was 0.54 eV off on average (8% of the insulator's calculated gap), mostly too low. That missed our marks, but beat predicting no change between like cases. Against 36 measured valence offsets at insulators, HSE06 was 0.73 eV off on average (36% of their size), mostly too low. That missed our marks, but beat predicting no change between like cases. HSE06's isotropic hyperfine couplings were a median of 22% from 9 measured ones. That missed our marks, but beat predicting no change between like cases."], "members": [{"member": "Mo: a vacancy of Mo, 3.0 Å into the monolayer MoS₂ from interface 1, monolayer MoS₂ under amorphous HfO₂ (at Mo6, which was bonded to six S), from the valence edge of monolayer MoS₂", "note": "In r²SCAN charge +1 lies 0.38 eV lower, by its relaxation alone, once the defect has moved to a site nearby, which isn't counted here. In r²SCAN charge 0 lies 0.49 eV lower, by its relaxation alone, once the defect has moved to a site nearby, which isn't counted here. In HSE06 these atoms have left their sites in the clean stack, by up to 3.4 Å: in charge +4, +3, +2 and +1, S2, O95 and O160. The energies and levels of such a charge include that rearrangement. In HSE06's charge +4, +3, +2 and +1 the stack has rebonded well beyond the defect, and an atom over 5 Å away has moved by over 1 Å. Its energy and levels include that rearrangement. A cell of twice the area moves HSE06's energy of charge −2 by -0.15 eV and −3 by -0.27 eV, so the values aren't converged to better than that.", "HSE06": 12.46, "HISS": 12.47, "r²SCAN": 11.23}, {"member": "W: a vacancy of W, 3.1 Å into the monolayer WS₂ from interface 1, monolayer WS₂ under amorphous HfO₂ (at W6, which was bonded to six S), from the valence edge of monolayer WS₂", "note": "In r²SCAN charge 0 lies 0.25 eV lower, by its relaxation alone, once the defect has moved to a site nearby, which isn't counted here. In HSE06's charge +2 and +1 the whole sheet has slid along the film, as only so small a cell allows. That is in its energy. A cell of twice the area moves HSE06's energy of charge −4 by -0.23 eV, so the values aren't converged to better than that. In HSE06's charge +2 and +1 the atoms that have moved or rebonded reach nearly or right across the cell, so that form may need its own periodic images. ", "HSE06": 11.63, "HISS": 11.83, "r²SCAN": 10.27}], "agreement": {"margin": 0.05, "all methods": {"on_each_member's_sign": {"agree": 2, "disagree": 0}, "on_each_pair's_order": {"agree": 1, "disagree": 0}}, "HISS against HSE06": {"on_each_member's_sign": {"agree": 2, "disagree": 0}, "on_each_pair's_order": {"agree": 1, "disagree": 0}, "mean_difference": 0.105, "mean_absolute_difference_as_percent_of_the_mean_size": 0.9, "mean_absolute_difference_in_changes_between_members_as_percent_of_their_mean_size": 22.9}, "r²SCAN against HSE06": {"on_each_member's_sign": {"agree": 2, "disagree": 0}, "on_each_pair's_order": {"agree": 1, "disagree": 0}, "mean_difference": -1.3, "mean_absolute_difference_as_percent_of_the_mean_size": 10.8, "mean_absolute_difference_in_changes_between_members_as_percent_of_their_mean_size": 15.7}}}]}